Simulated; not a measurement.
{"formula": "Na2TaNbSe4", "space_group": "P-6m2", "property": "effective masses", "method": {"name": "r²SCAN without spin–orbit coupling or phonons, as the bare bands' conductivity masses, averaged over each edge's carriers at 300 K", "program": "The DFT code and BoltzTraP2 26.3.1", "known_error": "In our tests against HSE06 with spin–orbit coupling, r²SCAN's mean masses were 8% off for the electrons of 12 semiconductors and 13% off for the holes of nine, which were mostly too light."}, "notes": ["A carrier's mass is the harmonic mean over directions.", "The distance to the next band is the least at one k-point, among the states within 0.1 eV of the edge.", "Spin–orbit coupling on its heavy atoms can change the masses markedly.", "Coordinates of k are in the reciprocal axes of the conventional cell."], "caution": "Some of these results are doubtful; see the notes after them.", "structure": {"cell": {"a": 3.552, "c": 14.859}, "sites": [["Na", "2g", 0, 0, 0.2499], ["Ta", "1a", 0, 0, 0], ["Nb", "1b", 0, 0, 0.5], ["Se", "2h", "1/3", "2/3", 0.1101], ["Se", "2i", "2/3", "1/3", 0.3894]], "relaxed_in": "r²SCAN", "starting_structure": "a calculated one from the Open Quantum Materials Database"}, "values": {"electron_mass_mₑ": 0.59, "electron_masses_by_direction_mₑ": {"in the ab plane": 0.77, "along c": 0.41}, "electron_density_of_states_mass_mₑ": 2.0, "effective_density_of_conduction_states_at_300_K_per_cm3": 7.1e+19, "conduction_bottom_at": "near k = (0.16, 0.15, 0)", "distance_to_the_next_conduction_band_eV": 0.61, "hole_mass_mₑ": 0.75, "hole_masses_by_direction_mₑ": {"in the ab plane": 0.86, "along c": 0.61}, "hole_density_of_states_mass_mₑ": 0.78, "effective_density_of_valence_states_at_300_K_per_cm3": 1.7e+19, "valence_top_at": "Γ", "distance_to_the_next_valence_band_eV": 0.59}, "ground_state": {"method": "r²SCAN", "program": "dft", "energy_above_hull_meV_per_atom": 0, "magnetic_order": "none"}, "notes_on_the_results": {"notes": ["With spin–orbit coupling the valence top is at H, so the holes' masses may differ from these.", "The remaining notes are on the crystal's structure and ground state.", "At its size, the gap in r²SCAN is typically 20 to 40% too narrow, by our tests, and can be under half the real one."]}, "run_times": {"this_property": ["r²SCAN single point with band energies, 2 runs (8 atoms, 243 k-points): 6 s (bands at 1 k-point) and 12 s (bands at 38 k-points) on 4 vCPUs (AMD EPYC).", "r²SCAN single point with band energies, 4 runs (8 atoms, 243 k-points): from 12 s (bands at 246 k-points) to 20 s (bands at 177 k-points) on 16 vCPUs, summing to 63 s.", "BoltzTraP2, band interpolation and Boltzmann transport (8 atoms, 4 bands, 421 irreducible k-points): 5 s on 4 vCPUs (AMD EPYC).", "Together these used 18 vCPU-minutes."]}}